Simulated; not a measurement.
{"material": "amorphous SiO₂/largely crystalline HfO₂ with an oxide layer of Lu", "family": "dipole layers between amorphous silica and largely crystalline hafnia", "design": {"dopant": "Lu", "codopant": null, "share": 50}, "added_cations_1e14_per_cm2": {"Lu": 7.26}, "method": "Learned potentials made this structure. NEP89 quenched the two films, and PET-MAD relaxed them, and then, with every mass set to 25 u, melted the middle of the stack at 5000 K, held it at 3200 K for 4.5 ps, cooled it to 1400 K in 9 ps and then to 100 K, and relaxed it. r²SCAN at 500 eV (PAW, Γ point, dipole correction) then relaxed it for up to 12 steps, towards 0.12 eV/Å. Atoms tagged 0 stayed where the potentials put them, and those tagged 2 moved as one body. The undoped stacks' and crystalline oxides' values were calculated beforehand in the DFT code, with the same PAW files. A threshold shift is the vacuum step of a blank, which is the same stack with a layer of HfO₂, less this stack's.", "check_against_measurements": "This method missed its check: for six elements, differences between mean shifts were 0.32 V off, where 0.25 was allowed and predicting no change gives 0.44. That supports a large change's direction, and not its size. The other quantities are unchecked. No measured shift was compared for Lu.", "limits": "There is no silicon channel, gate metal or fixed charge, and the layer was put at the interface by hand. The potentials have no explicit long-range electrostatics. PET-MAD's energies favour large dipoles more than r²SCAN's do, so it probably exaggerates differences between layers. The slab's free faces can set its gap. The melt's height is fixed by an assumed volume for each oxide, which the added thickness mostly repeats.", "note": "This is one small glass. Its step scatters from glass to glass by 0.6 to 1.2 V, depending on the layer, so only the mean of many is a prediction. A state's shares are as the DFT code divides it among the atoms, and another division would give other shares.", "zero_of_the_shifts": "The blank only adds HfO₂ to HfO₂, which should shift nothing, yet its vacuum step lies 0.26 ± 0.05 V from that of the stack with no layer, for an unknown cause. So the zero of these shifts is unsure by about that much, and those from the blank were mostly more negative than the measured ones. This layer's mean shift is negative from the blank and positive from the stack with no layer, so the calculation doesn't show which way it moves a threshold.", "threshold_shift_of_all_cells_V": {"mean": -0.252, "standard_error": 0.076, "cells": 128, "mean_from_the_stack_with_no_layer": 0.013}, "r2SCAN": {"vacuum_step_hafnia_less_silica_eV": -1.454, "slab_gap_eV": 3.913, "highest_filled_state_shares": {"O": 0.92, "Si": 0.04, "Hf": 0.0, "Lu": 0.04}, "lowest_empty_state_shares": {"O": 0.41, "Si": 0.0, "Hf": 0.58, "Lu": 0.01}, "threshold_shift_V": -0.322, "largest_force_left_eV_per_angstrom": 0.099, "dopants": {"Lu": {"effective_coordination_number": 5.04, "oxygen_bond_angstrom": 2.194, "share_of_its_oxygens_on_Si": 0.51, "share_of_its_oxygens_on_Hf": 0.63}}, "Si_O_Si_bridges": 38, "oxygens_on_one_Si": 20, "O_O_bonds": 0}, "structure_from_the_learned_potentials": {"cell_angstrom": [10.5, 10.5, 29.0], "elements": "O O Si O Si Si Si O O O O Si O O O O O O O Si O Si O Si O Si Si O O Si O Si O O O O O Si O O Si O Si Si O O Si O O O O Si Si O O O Si O Si O O O O O O O O Si O Si Si O O O O O Hf O O Hf Hf Hf O O Hf O O O O O Hf O O Hf Hf Hf Hf O O O O O Hf O Hf O O O Hf O O O O O O O Hf Hf Hf Hf Hf O Hf Hf O O O O O O Hf O O Hf O O O Hf O O Hf O O O Lu Lu O Lu O O Lu O O O O O Lu O Lu Lu O O Lu O", "tags": "10101110010010010110101010010010010000111011101000000100111001110110001011212111111121122221121212111121122121122222111111212111111121111221111111111111111111111111", "positions_angstrom": [[3.482, 1.358, 9.971], [4.858, 1.587, 7.578], [4.905, 6.742, 9.502], [4.294, 5.002, 6.656], [9.948, 1.135, 10.784], [2.352, 1.322, 11.171], [9.546, 9.488, 12.788], [9.667, 4.363, 6.06], [8.791, 8.791, 8.204], [2.741, 0.089, 12.166], [9.619, 6.216, 7.724], [8.195, 3.984, 6.681], [3.809, 5.923, 10.371], [8.882, 0.385, 5.109], [7.023, 5.058, 6.325], [8.93, 0.25, 9.786], [2.601, 3.229, 5.844], [3.974, 8.873, 16.379], [7.194, 2.802, 10.575], [2.325, 1.642, 5.945], [7.55, 1.165, 17.591], [7.65, 1.052, 5.955], [6.328, 10.304, 12.119], [9.894, 7.629, 8.46], [8.826, 6.378, 15.987], [5.708, 5.776, 6.913], [1.197, 8.036, 6.184], [0.972, 0.773, 10.45], [0.794, 8.129, 7.782], [0.125, 5.529, 6.63], [5.848, 7.549, 10.626], [8.999, 10.402, 8.21], [2.305, 1.253, 7.548], [4.01, 6.288, 12.936], [0.942, 1.291, 5.203], [7.701, 0.554, 7.507], [5.988, 5.991, 8.5], [3.509, 1.893, 8.455], [6.14, 4.802, 11.687], [6.53, 7.819, 17.11], [2.963, 6.421, 11.67], [0.524, 9.231, 5.332], [3.255, 9.969, 15.368], [5.28, 3.526, 14.489], [9.734, 2.65, 10.335], [8.339, 3.732, 8.278], [10.482, 2.692, 16.365], [3.242, 3.494, 8.465], [4.696, 9.592, 7.021], [5.389, 7.23, 6.251], [7.774, 2.646, 5.902], [4.857, 0.524, 6.32], [4.173, 8.086, 6.929], [8.781, 5.017, 10.649], [3.883, 7.493, 8.422], [3.593, 0.827, 5.336], [8.484, 3.64, 9.916], [0.591, 8.951, 12.672], [2.196, 9.155, 12.593], [1.544, 5.079, 7.29], [6.196, 0.616, 5.422], [9.524, 0.551, 12.245], [1.562, 5.677, 11.92], [10.157, 7.429, 9.995], [0.556, 6.672, 5.564], [5.565, 2.684, 13.043], [2.743, 8.039, 11.581], [10.387, 0.167, 5.689], [2.803, 8.039, 6.068], [2.924, 4.26, 7.06], [6.784, 3.38, 12.058], [10.269, 0.291, 7.3], [4.952, 2.778, 20.524], [8.463, 0.964, 21.031], [6.043, 4.528, 22.067], [4.221, 5.909, 16.757], [1.768, 6.274, 23.044], [5.026, 6.189, 20.506], [1.51, 8.631, 18.26], [8.798, 8.124, 19.056], [6.122, 6.463, 12.674], [3.305, 9.72, 18.247], [6.049, 4.955, 14.402], [8.46, 8.111, 21.102], [9.453, 1.025, 22.822], [7.304, 9.56, 19.384], [9.949, 9.944, 19.002], [6.041, 1.027, 22.074], [8.239, 2.775, 23.168], [3.098, 8.026, 23.005], [6.931, 6.28, 21.449], [0.241, 2.927, 14.802], [9.305, 3.748, 16.813], [1.768, 9.771, 23.048], [4.045, 8.069, 21.223], [6.932, 2.776, 21.449], [1.957, 2.751, 19.091], [8.237, 6.27, 23.164], [2.159, 0.003, 16.476], [4.14, 0.567, 14.693], [5.001, 0.406, 17.882], [3.708, 7.871, 19.101], [9.455, 4.526, 22.809], [2.487, 6.475, 21.115], [2.964, 4.421, 16.578], [3.094, 1.023, 22.995], [0.016, 2.768, 22.106], [3.686, 3.62, 14.789], [6.931, 9.777, 21.452], [7.489, 6.479, 19.419], [10.223, 6.658, 19.188], [8.237, 9.771, 23.175], [0.016, 6.273, 22.108], [0.015, 9.771, 22.117], [6.041, 8.027, 22.076], [0.728, 4.521, 23.882], [3.985, 4.496, 21.144], [3.973, 0.973, 21.177], [0.359, 6.364, 15.664], [5.958, 2.596, 17.712], [1.726, 6.7, 19.077], [8.67, 8.547, 11.792], [9.453, 8.026, 22.818], [6.614, 9.863, 17.402], [3.096, 4.527, 22.994], [7.99, 6.52, 13.405], [10.145, 1.18, 16.937], [2.655, 9.702, 21.243], [8.818, 8.849, 17.071], [1.427, 5.766, 17.334], [7.716, 7.973, 15.22], [4.987, 9.804, 20.552], [0.728, 1.026, 23.891], [9.017, 1.239, 19.018], [4.004, 3.081, 17.724], [9.012, 9.242, 14.264], [7.467, 2.746, 19.453], [1.767, 2.772, 23.042], [0.727, 8.02, 23.889], [2.694, 4.679, 19.348], [0.224, 9.68, 17.012], [10.439, 2.658, 19.281], [8.431, 4.575, 21.049], [2.522, 2.779, 21.155], [8.585, 4.605, 18.804], [8.43, 4.592, 14.656], [6.059, 2.614, 15.624], [5.585, 6.375, 18.273], [2.798, 0.936, 19.302], [0.658, 8.24, 15.686], [6.058, 0.648, 13.954], [5.87, 7.703, 14.309], [2.785, 8.91, 14.135], [6.844, 9.915, 15.457], [8.028, 3.298, 13.062], [1.431, 3.055, 17.108], [9.832, 6.403, 11.766], [10.312, 5.431, 13.9], [1.583, 4.042, 13.469], [3.954, 7.08, 15.007], [2.124, 2.649, 11.995], [6.585, 4.496, 17.834], [7.148, 9.336, 10.655], [2.193, 5.628, 14.957]]}, "structure_after_r2SCAN": {"cell_angstrom": [10.5, 10.5, 29.0], "elements": "O O Si O Si Si Si O O O O Si O O O O O O O Si O Si O Si O Si Si O O Si O Si O O O O O Si O O Si O Si Si O O Si O O O O Si Si O O O Si O Si O O O O O O O O Si O Si Si O O O O O Hf O O Hf Hf Hf O O Hf O O O O O Hf O O Hf Hf Hf Hf O O O O O Hf O Hf O O O Hf O O O O O O O Hf Hf Hf Hf Hf O Hf Hf O O O O O O Hf O O Hf O O O Hf O O Hf O O O Lu Lu O Lu O O Lu O O O O O Lu O Lu Lu O O Lu O", "tags": "10101110010010010110101010010010010000111011101000000100111001110110001011212111111121122221121212111121122121122222111111212111111121111221111111111111111111111111", "positions_angstrom": [[3.489, 1.323, 9.95], [4.858, 1.587, 7.578], [4.871, 6.716, 9.488], [4.294, 5.002, 6.656], [9.91, 1.2, 10.732], [2.288, 1.358, 11.069], [9.46, 9.54, 12.661], [9.667, 4.363, 6.06], [8.791, 8.791, 8.204], [2.583, 0.138, 12.096], [9.619, 6.216, 7.724], [8.195, 3.984, 6.681], [3.726, 5.912, 10.311], [8.882, 0.385, 5.109], [7.023, 5.058, 6.325], [8.89, 0.308, 9.76], [2.601, 3.229, 5.844], [3.946, 9.022, 16.25], [7.067, 2.848, 10.47], [2.325, 1.642, 5.945], [7.339, 1.218, 17.245], [7.65, 1.052, 5.955], [6.278, 10.4, 11.994], [9.894, 7.629, 8.46], [8.597, 6.398, 15.894], [5.708, 5.776, 6.913], [1.197, 8.036, 6.184], [0.915, 0.849, 10.307], [0.794, 8.129, 7.782], [0.125, 5.529, 6.63], [5.748, 7.574, 10.613], [8.999, 10.402, 8.21], [2.305, 1.253, 7.548], [3.843, 6.339, 12.838], [0.942, 1.291, 5.203], [7.701, 0.554, 7.507], [5.988, 5.991, 8.5], [3.509, 1.893, 8.455], [6.064, 4.881, 11.57], [6.532, 7.936, 17.238], [2.825, 6.467, 11.552], [0.524, 9.231, 5.332], [3.194, 10.09, 15.203], [5.033, 3.566, 14.274], [9.649, 2.726, 10.382], [8.339, 3.732, 8.278], [10.366, 2.658, 16.098], [3.242, 3.494, 8.465], [4.696, 9.592, 7.021], [5.389, 7.23, 6.251], [7.774, 2.646, 5.902], [4.857, 0.524, 6.32], [4.173, 8.086, 6.929], [8.64, 5.067, 10.636], [3.883, 7.493, 8.422], [3.593, 0.827, 5.336], [8.399, 3.681, 9.906], [0.48, 8.933, 12.57], [2.076, 9.187, 12.478], [1.544, 5.079, 7.29], [6.196, 0.616, 5.422], [9.528, 0.613, 12.195], [1.421, 5.745, 11.82], [10.172, 7.435, 9.986], [0.556, 6.672, 5.564], [5.251, 2.768, 12.804], [2.648, 8.092, 11.453], [10.387, 0.167, 5.689], [2.803, 8.039, 6.068], [2.924, 4.26, 7.06], [6.569, 3.404, 11.927], [10.269, 0.291, 7.3], [4.736, 2.841, 20.293], [8.263, 1.053, 20.792], [5.831, 4.589, 21.808], [3.991, 5.997, 16.595], [1.556, 6.335, 22.784], [4.803, 6.239, 20.263], [1.352, 8.702, 18.036], [8.409, 8.148, 18.674], [5.947, 6.508, 12.611], [3.106, 9.805, 18.085], [5.835, 4.98, 14.218], [8.219, 8.182, 20.814], [9.241, 1.086, 22.562], [7.168, 9.826, 19.124], [9.739, 9.927, 18.722], [5.829, 1.088, 21.815], [8.027, 2.836, 22.909], [2.886, 8.087, 22.746], [6.719, 6.341, 21.189], [0.277, 2.74, 14.565], [9.19, 3.769, 16.439], [1.556, 9.832, 22.788], [3.839, 8.128, 20.973], [6.72, 2.837, 21.19], [1.609, 2.808, 18.93], [8.025, 6.331, 22.905], [2.023, 0.056, 16.258], [4.105, 0.654, 14.514], [4.772, 0.591, 17.719], [3.521, 7.927, 18.874], [9.243, 4.587, 22.549], [2.258, 6.555, 20.866], [2.761, 4.47, 16.425], [2.882, 1.084, 22.735], [-0.195, 2.828, 21.846], [3.46, 3.67, 14.62], [6.72, 9.838, 21.193], [7.282, 6.436, 19.229], [9.967, 6.806, 18.868], [8.025, 9.832, 22.915], [-0.196, 6.334, 21.849], [-0.197, 9.832, 21.857], [5.829, 8.088, 21.816], [0.516, 4.582, 23.622], [3.759, 4.543, 20.892], [3.764, 1.043, 20.927], [0.132, 6.32, 15.515], [5.766, 2.666, 17.48], [1.467, 6.792, 18.861], [8.576, 8.63, 11.65], [9.242, 8.087, 22.558], [6.306, 9.986, 17.157], [2.884, 4.588, 22.734], [7.834, 6.632, 13.31], [9.969, 1.194, 16.726], [2.445, 9.761, 20.98], [8.657, 8.95, 16.752], [1.209, 5.785, 17.171], [7.599, 8.036, 15.051], [4.772, 9.864, 20.266], [0.516, 1.087, 23.631], [8.737, 1.171, 18.739], [3.866, 3.219, 17.527], [8.881, 9.323, 14.12], [7.207, 2.762, 19.177], [1.555, 2.834, 22.782], [0.515, 8.081, 23.629], [2.41, 4.707, 19.157], [0.058, 9.696, 16.775], [10.101, 2.719, 19.028], [8.232, 4.576, 20.792], [2.322, 2.826, 20.932], [8.412, 4.588, 18.54], [8.128, 4.608, 14.559], [5.862, 2.678, 15.39], [5.379, 6.396, 18.081], [2.525, 1.026, 19.08], [0.479, 8.183, 15.502], [6.068, 0.824, 13.801], [5.693, 7.642, 14.317], [2.673, 8.993, 14.024], [6.618, 9.898, 15.238], [7.709, 3.156, 13.04], [1.242, 3.093, 16.933], [9.691, 6.459, 11.742], [10.068, 5.328, 13.779], [1.442, 4.045, 13.312], [3.691, 7.16, 14.869], [2.07, 2.723, 11.816], [6.455, 4.568, 17.524], [7.032, 9.398, 10.524], [1.973, 5.66, 14.801]]}, "run_times": ["melt and quench of 2 cells with the learned potential PET-MAD, 64 runs (164 atoms): 2,737 to 4,659 s each on 4 vCPUs (AMD EPYC, Intel Xeon).", "r²SCAN relaxation, 128 runs (164 atoms): 130 to 1,307 s each on 16 vCPUs (AMD EPYC, Intel Xeon).", "HSE06 single point, 4 runs (164 atoms): 473 to 563 s each on 16 vCPUs (AMD EPYC)."]}